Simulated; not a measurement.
{"step": "CH3CH2CH2CH3* → CH3CH2CH2CH2* + H*", "face": "NiAl(110)", "about": "Part of a network of reactions for the thermal atomic layer deposition of NiAl on itself. The slab was cut from the crystal at rev-vdW-DF2's lattice (a = 2.881 Å), and is 6.2 Å thick, with its lowest 50% of atoms held and Al and Ni outermost. In rev-vdW-DF2 it had the lowest surface energy of 8 endings of 5 low-index faces that aren't polar, each in its smallest cell, at chemical potentials midway between those of the film's equilibria with its two neighbouring solids. In rev-vdW-DF2's tests of this slab with Cl, CO and an adatom, a finer k-mesh than the energies' moved an energy of adsorption by up to 0.02 eV (1.2%), a wider cell (where the site was the same) by 0.01 eV (1.1%), and more held layers by 0.04 eV (2.9%), where the percentages are of those energies' mean size.", "method": "Plane-wave PAW DFT in our DFT code. rev-vdW-DF2 made the structures and vibrations, from starts that learned potentials proposed, and r²SCAN+rVV10, optB88-vdW and RPBE are single points on those structures. optB88-vdW is close kin to rev-vdW-DF2, so their agreement shows little, and RPBE has no dispersion, so it binds large fragments too weakly. A star marks what is adsorbed. Each fragment is alone in its cell on a clean face, where a film that grows is crowded and rough. Energies are electronic, with no zero-point energy unless they say so. The slab is Al32Ni32, with its lowest 32 atoms held, in a cell of 0.94 nm² by 25 Å, with a dipole correction. Its k-mesh is 2×2 shifted for structures and 3×3 for energies, which are extrapolated from a Gaussian smearing of 0.2 eV. Each energy had a search for lower electronic states. rev-vdW-DF2's also tested for a magnet, and the other methods have spin only where it found one. Wavenumbers are with the slab held still, so by the reduced mass the stretch of a bond to one of its atoms is too low, by up to about half where that atom is much the lighter. Reactants and products are each at their lowest found, and apart, from runs that aren't among those timed here. Free molecules and solids were relaxed in rev-vdW-DF2 too, in cells and meshes of their own, and each method has one cutoff for them and the slab. Atoms count as bonded within 1.22 times the sum of their covalent radii plus 0.1 Å, and hollows of different stacking aren't told apart.", "search": "The learned potential PET-MAD began 18 scans and 40 guesses with the bonds half made, and refined the lowest, which it also tried at 24 other places. Another learned potential climbed from 32 copies of the lowest tops. DFT tried 4 of the lowest paths, and a lower one may exist. Moves between sites and conformers are taken to be faster than the step. One calculator jumped between all these structures, which is the likely cause of any warning on its trajectory's energy.", "known_errors": ["Against 15 barriers of small molecules on Ru, Rh, Ir and NiAl, derived from measurements (three are those of functionals that match molecular beams, one of them RPBE), the mean absolute error was 0.41 eV (46% of the mean size) in rev-vdW-DF2, 0.50 (55%) in r²SCAN+rVV10, 0.35 (39%) in optB88-vdW and 0.16 (18%) in RPBE. On average rev-vdW-DF2 put the 7 from the gas 0.56 eV (77%) too low, the 5 splittings on the surface 0.29 eV (31%) too low and the 3 recombinations 0.28 eV (22%) too high. In rev-vdW-DF2, 29 differences between them of over 0.2 eV (0.87 on average) were 58% off, and 86% had the right sign. So rev-vdW-DF2 missed our pass mark (0.2 eV and 25%, with differences under 50% off and 85% right in sign). RPBE met it. Trends between faces are barely tested. No measured case had a halogen, a precursor or a large ligand, or was on Mo or a silicide.", "A random 162 steps were searched again on PET-MAD alone, about three times as hard and from another seed. In rev-vdW-DF2 its top was over 0.1 eV lower (about 14% of a typical barrier) in 24, and that much higher in 11. Only 10 of the lower ones were converged saddles that lead to the products, and those were at most 0.5 eV lower.", "As a test of the program alone, VASP made r²SCAN+rVV10 single points on the same structures for 1099 steps of smaller fragments without spin. Its barriers differed from our DFT code's by a mean 0.004 eV (0.6% of their mean size), and by at most 0.03."], "outcome": "The top is a saddle that was converged on DFT's forces, with a negative curvature along its mode. DFT relaxations from its two sides gave the structures before and after it. Those could stop at 0.05 eV/Å, so either may be a shelf and no true minimum.", "top_above_the_reactants_eV": {"rev-vdW-DF2": 1.34, "r²SCAN+rVV10": 1.29, "optB88-vdW": 1.46, "RPBE": 1.67, "range": "0.38 eV, 26% of their mean size (0.17 eV without RPBE)"}, "top_above_the_free_molecule_eV": {"rev-vdW-DF2": 0.99, "r²SCAN+rVV10": 0.92, "optB88-vdW": 1.02, "RPBE": 1.86, "range": "0.94 eV, 78% of their mean size (0.10 eV without RPBE)", "signs": "agree"}, "reaction_energy_eV": {"rev-vdW-DF2": 0.73, "r²SCAN+rVV10": 0.57, "optB88-vdW": 0.83, "RPBE": 1.18, "range": "0.61 eV, 74% of their mean size (0.26 eV without RPBE)", "signs": "agree"}, "rates": {"about": "By transition-state theory, at kT/h over the highest in free energy of the top and the two sides, with no tunnelling, diffusion or count of equivalent paths. Where two fragments meet, a constant is per site, and is to be multiplied by both coverages. The adsorbate's atoms vibrate harmonically on a rigid slab, with imaginary modes and those under 50 cm⁻¹ raised to that, which understates the entropy of what is loosely bound.", "°C": [200, 300, 400], "forward": {"rev-vdW-DF2_zero_point_change_to_the_top_eV": -0.17, "rev-vdW-DF2_prefactor_over_the_top_at_300_°C_per_s": "6.4e+11", "log10_rate_constant_per_s": {"rev-vdW-DF2": [-0.8, 1.4, 3.0], "r²SCAN+rVV10": [-0.2, 1.9, 3.4], "optB88-vdW": [-2.1, 0.4, 2.1], "RPBE": [-4.2, -1.4, 0.6], "range": [4.0, 3.3, 2.8], "range_without_RPBE": [1.9, 1.5, 1.3]}}, "backward": {"rev-vdW-DF2_zero_point_change_to_the_top_eV": 0.0, "rev-vdW-DF2_prefactor_over_the_top_at_300_°C_per_s": "2.2e+13", "log10_rate_constant_per_s": {"rev-vdW-DF2": [6.7, 7.9, 8.7], "r²SCAN+rVV10": [5.5, 6.9, 7.9], "optB88-vdW": [6.4, 7.7, 8.6], "RPBE": [8.1, 9.0, 9.7], "range": [2.6, 2.1, 1.8], "range_without_RPBE": [1.2, 1.0, 0.8]}}, "from_the_gas": {"about": "Of an ideal gas that is trapped at every collision, and then either leaves or takes this step, on 15 sites a nm².", "collisions_per_site_and_s_at_10_Pa": [11000.0, 9600.0, 8900.0], "log10_chance_per_collision": {"rev-vdW-DF2": [-12.9, -11.2, -9.9], "r²SCAN+rVV10": [-12.1, -10.5, -9.4], "optB88-vdW": [-13.2, -11.4, -10.1], "RPBE": [-22.2, -18.8, -16.4], "range": [10.1, 8.3, 7.0], "range_without_RPBE": [1.1, 0.9, 0.7]}}}, "in_rev-vdW-DF2": {"apart": {"CH3CH2CH2CH3*": "no bond to the slab", "CH3CH2CH2CH2*": "C to 1 Al", "H*": "H to 1 Al and 2 Ni"}, "along_the_path": {"before": {"eV_against_the_top_on_the_structures_mesh": -1.35, "parting_C1–H2_Å": 1.1, "bonded": "no bond to the slab"}, "top": {"eV_against_the_top_on_the_structures_mesh": 0.0, "parting_C1–H2_Å": 1.68, "bonded": "C to 1 Ni; H to 1 Ni"}, "after": {"eV_against_the_top_on_the_structures_mesh": -0.63, "parting_C1–H2_Å": 4.01, "bonded": "C to 1 Al; H to 1 Al and 2 Ni"}}, "at_the_top": {"bonds_to_the_slab_Å": {"C1–Ni(s)": [2.2], "H2–Ni(s)": [1.55]}, "own_bonds_Å": {"C1–C5": 1.52, "C5–C8": 1.53, "C8–C11": 1.53}, "bader_charge_e": -0.27, "bader_charges_e": {"C1": -0.16, "C5": 0.04, "C8": 0.04, "C11": 0.03}, "work_function_eV": {"clean": 4.89, "with_it": 4.33}, "d_band_centre_of_the_bonded_atoms_when_clean_eV": -1.53, "largest_move_of_a_slab_atom_Å": 0.27, "wavenumbers_cm-1": "947i 27 39 82 98 125 186 240 262 310 410 493 679 716 837 855 983 996 1002 1046 1108 1152 1213 1270 1276 1336 1364 1406 1411 1427 1446 1451 1664 2830 2847 2894 2927 2936 2956 2988 3006 3031", "structure_Å": "C1 0.00 0.00 2.28; H2 -0.59 -0.95 1.03; H3 0.48 0.98 2.34; H4 0.72 -0.76 2.62; C5 -1.30 -0.06 3.07; H6 -1.14 0.46 4.03; H7 -2.09 0.54 2.56; C8 -1.82 -1.46 3.34; H9 -1.87 -2.03 2.38; H10 -1.09 -2.01 3.96; C11 -3.20 -1.48 3.98; H12 -3.55 -2.50 4.16; H13 -3.20 -0.95 4.95; H14 -3.94 -0.98 3.34; Ni(s) 0.01 0.12 0.08"}}, "notes": ["In RPBE the reactant lies above the free molecule at this structure, so that method's rates here mean little.", "No barrier was sought between the gas and its adsorbed state."], "run_times": ["a search for a fragment's poses with the learned potential PET-MAD (78 atoms): 171 s on 16 vCPUs (AMD EPYC).", "a search for a step's saddles with the learned potential PET-MAD (78 atoms): 1,077 s on 16 vCPUs (AMD EPYC).", "rev-vdW-DF2 search for a saddle and its ends in our DFT code, with the learned potential PET-MAD choosing the steps, 2 runs (78 atoms): 407 to 597 s each on 16 vCPUs (AMD EPYC).", "rev-vdW-DF2 relaxation of a slab in our DFT code (64 atoms): 23 s on 16 vCPUs (AMD EPYC).", "rev-vdW-DF2 single point on a slab in our DFT code, with a search for lower electronic states, 3 runs (64 to 78 atoms): 12 to 166 s each on 16 vCPUs (AMD EPYC).", "r²SCAN+rVV10 single point on a slab in our DFT code, with a search for lower electronic states, 2 runs (64 to 78 atoms): 68 to 84 s each on 16 vCPUs (AMD EPYC).", "optB88-vdW single point on a slab in our DFT code, with a search for lower electronic states, 2 runs (64 to 78 atoms): 25 to 31 s each on 16 vCPUs (AMD EPYC).", "RPBE single point on a slab in our DFT code, with a search for lower electronic states, 2 runs (64 to 78 atoms): 17 to 27 s each on 16 vCPUs (AMD EPYC).", "searches for saddles and their ends with a learned potential, and not DFT (78 atoms): 18 s on one shared H100.", "rev-vdW-DF2 force constants of an adsorbate by finite differences in our DFT code, 3 runs (78 atoms): 246 to 290 s each on 16 vCPUs (AMD EPYC)."]}